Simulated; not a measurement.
{"formula": "CuGa2Se3I", "space_group": "Cm", "property": "band gap", "method": {"name": "HSE06, without phonons or spin–orbit coupling, but for the values that name the coupling", "program": "dft", "known_error": "In our tests on 80 compounds of Cu or Ag, HSE06 missed the measured gap by 0.35 eV on average, and was usually too narrow."}, "notes": ["The change that spin–orbit coupling makes to the gap is from HSE06 made self-consistent with it.", "The remaining notes are on the crystal's structure and ground state.", "r²SCAN binds monovalent Cu in halides too weakly against divalent Cu and the metal, by 0.3 to 0.5 eV for each Cu atom in our tests against measurement. So it makes the real CuCl, CuBr and CuI unstable, and halides with less Cu too stable."], "values": {"band_gap_eV": 1.62, "gap_type": "direct", "valence_top_at": "Γ", "conduction_bottom_at": "Γ", "least_direct_gap_eV": 1.62, "band_gap_with_spin_orbit_eV": 1.57, "least_direct_gap_with_spin_orbit_eV": 1.57}, "structure": {"cell": {"a": 13.103, "b": 3.887, "c": 6.947, "beta": 99.4}, "sites": [["Cu", "2a", 0, 0, 0], ["Ga", "2a", 0.2619, 0, 0.7282], ["Ga", "2a", 0.5083, 0, 0.4934], ["Se", "2a", 0.4476, 0, 0.8071], ["Se", "2a", 0.6989, 0, 0.5292], ["Se", "2a", 0.9429, 0, 0.3079], ["I", "2a", 0.202, 0, 0.0595]], "relaxed_in": "r²SCAN+rVV10", "starting_structure": "a calculated one, made by putting other elements into a structure from the Materials Project or the Crystallography Open Database and relaxing it with the learned potential PET-OMat"}, "ground_state": {"method": "r²SCAN+rVV10", "program": "dft", "energy_above_hull_meV_per_atom": 21, "band_gap_eV": 0.84, "band_gap_with_spin_orbit_eV": 0.83, "magnetic_order": "none"}, "run_times": {"this_property": ["HSE06 single point with band energies (7 atoms, 80 k-points, bands at 1 k-point): 35 s on 16 vCPUs (Intel Xeon).", "HSE06 single point (7 atoms, 30 k-points): 11 s on 16 vCPUs (Intel Xeon).", "HSE06+SOC single point (7 atoms, 30 k-points): 2.0 min on 16 vCPUs (Intel Xeon).", "Together these used 45 vCPU-minutes."]}}